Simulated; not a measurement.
{"formula": "Ba2CuCr2F14", "space_group": "C2/c", "property": "refractive index and optical absorption", "method": {"name": "r²SCAN+U by independent particles, moved to HSE06's gap, without excitons, local fields, phonons or spin–orbit coupling", "program": "dft", "known_error": "We have no test on magnets, and in our tests on 54 other crystals with direct gaps over 1.2 eV, it missed the refractive index measured below the gap by 3% on average."}, "notes": ["HSE06 can hold up moments and open a false gap in a compound that is really a metal, as many with one d electron or a mixed valence are.", "The onsets share the error of HSE06's gap. In our tests on 44 magnetic insulators of 3d metals, HSE06 missed the measured gap, mostly an edge of absorption, by 0.7 eV on average, and was usually too wide.", "Coordinates of k are in the reciprocal axes of the conventional cell.", "The remaining notes are on the crystal's structure and ground state.", "r²SCAN+U can choose the wrong magnetic order, or give one to a crystal that really has none."], "caution": "Some of these results are doubtful; see the notes after them.", "structure": {"cell": {"a": 13.954, "b": 5.148, "c": 14.953, "beta": 91.46}, "sites": [["Ba", "8f", 0.1801, 0.4573, 0.1224], ["Cu", "4a", 0, 0, 0], ["Cr", "8f", 0.1218, 0.4919, 0.3769], ["F", "8f", 0.0034, 0.4476, 0.8383], ["F", "8f", 0.0667, 0.0498, 0.106], ["F", "8f", 0.0753, 0.3176, 0.4801], ["F", "8f", 0.1434, 0.2036, 0.3152], ["F", "8f", 0.1227, 0.2105, 0.9461], ["F", "8f", 0.1789, 0.3232, 0.7853], ["F", "8f", 0.2431, 0.45, 0.4303]], "relaxed_in": "r²SCAN+U (U = 1 eV on Cr)", "starting_structure": "a calculated one from the Materials Project"}, "values": {"refractive_index_at_long_wavelengths": 1.81, "electronic_permittivity": 3.3, "refractive_index_at_589_nm": 3.91, "refractive_index_at_589_nm_by_polarisation": {"at 39° from a": 1.72, "at 37° from c": 4.98, "along b": 5.04}, "birefringence_at_long_wavelengths": 0.288, "birefringence_at_589_nm": 3.323, "abbe_number": null, "onset_of_direct_absorption_at_1_per_μm_eV": 2.12, "onset_above_band_gap_eV": 0.03, "onset_of_direct_absorption_at_10_per_μm_eV": 2.12, "direct_absorption_at_589_nm_per_μm": 0, "efficiency_of_an_ideal_solar_cell_0.5_μm_thick_by_direct_absorption_percent": 11.1}, "ground_state": {"method": "r²SCAN+U", "program": "dft", "energy_above_hull_meV_per_atom": 41, "magnetic_order": "ferrimagnetic", "kind_of_order_is_decided_in_this_method": false}, "notes_on_the_results": {"notes": ["Every transition is moved up by 1.70 eV, which makes the least direct gap 2.12 eV, as in HSE06. The band gap in HSE06 is 2.09 eV, and without phonons nothing is absorbed between the two.", "The transition across r²SCAN+U's least direct gap, at a point near k = (1, 0.2, 0), is weak: its Kane energy 2|p|²/m is 0.07 eV, as a mean over polarisations. That is summed over the 2 transitions within about 0.03 eV of the lowest. No transition at that point up to 3.0 eV higher has a mean Kane energy of 1 eV. But absorption is strong just above that gap, so the transition across the least direct gap doesn't describe the edge.", "The polarisations' onsets lie close together: their spread, from where one reaches 1 per μm to where all do, is 0.03 eV.", "Up to 9 eV, the mean ε₂, smoothed by 0.1 eV, has 5 peaks, of which the lowest in energy and the most prominent are 9.2 at 2.2 eV, 1.0 at 5.5 eV, 1.2 at 6.0 eV and 1.9 at 8.2 eV.", "The mean index doesn't rise from 656 nm to 486, where it is 2.32 and 0.60, so it has no Abbe number.", "The mean indices, the absorption, its onsets and the efficiency are from n and k averaged over the three principal polarisations, whose permittivities are the eigenvalues of the complex tensor. The electronic permittivity is the mean of those eigenvalues in the static limit, and so needn't be the mean index squared.", "Sunlight (AM1.5G) offers 12.6 mA/cm² above the band gap of 2.09 eV, of which a film 500 nm thick on a mirror, with no reflection at its front, absorbs 6.8. With only the radiative loss of a perfect absorber with that gap, a film's efficiency would be 11.1%. That is as uncertain as the absorption near the edge.", "At photon energies where a polarisation has a negative ε₁ and an ε₂ under 0.05, it reflects light and hardly absorbs it, so its k counts as zero in the absorption, the onsets and the efficiency. That holds for a uniform film, and for these smeared lines, which have no far tails. Lines with tails could absorb much of that light, and so could a film of very fine grains, unless all three ε₁ are negative. Counting that k would raise the efficiency from 11.1 to 15.4%. Part of the solar current comes from photon energies at which a polarisation has a negative ε₁, and a flat face would reflect over 90% of its light. Leaving those k out would lower the efficiency from 11.1 to 8.7%.", "The shift exceeds the gap that it corrects, so the strength of the absorption near the edge is uncertain. Where that absorption is strong, the index is uncertain too, even at long wavelengths. In a magnet one shift for all transitions is crude, and those within an ion's own shell, which colour many such crystals, are missing.", "The remaining notes are on the crystal's structure and ground state.", "The crystal's relaxation moved far from the starting structure.", "The magnetic order is undecided, since the lowest states are too close to rank with confidence.", "The crystal has moments on Cu, which has no U, and in our tests on such compounds the gap in r²SCAN+U was typically a third of HSE06's."]}, "run_times": {"this_property": ["HSE06 single point with band energies (38 atoms, 12 k-points, bands at 5 k-points, spin-polarised): 1.7 min on 16 vCPUs (Intel Xeon 6975P-C).", "r²SCAN+U single point with independent-particle optics (38 atoms, 80 k-points, 40-point k-mesh for the optics, 322 bands, k·p interpolation between the k-points, spin-polarised): 2.2 min on 16 vCPUs (AMD EPYC).", "r²SCAN+U single point with independent-particle optics (38 atoms, 80 k-points, 1 k-point for the optics, 84 empty bands, spin-polarised): 2.4 min on 16 vCPUs (AMD EPYC).", "Together these used 1.7 vCPU-hours."]}}